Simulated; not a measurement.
{"formula": "ScNi2Si3", "space_group": "I4/mmm", "property": "relaxed structure and formation energy", "method": {"name": "r²SCAN", "program": "dft", "known_error": "On magnetic metals in our tests, it missed measured formation enthalpies by 0.08 eV per atom and volumes by 2% on average."}, "notes": ["A learned potential took the relaxation's first steps, and DFT finished it. No distortion of lower symmetry was looked for, except any that an order of spins or orbitals brings, so the crystal may be unstable against one.", "The hull is built from a list of measured and predicted phases of these elements, in the same method. Most of those were relaxed by a learned potential and then loosely by DFT, which in a few left the potential's cell as it was.", "In our tests the cohesive energies of 22 transition metals missed by 0.4 eV per atom on average, and a compound carries its elements' errors in proportion.", "The states at the Fermi level are averaged over about 0.1 eV.", "A label such as Ni1 counts that element's sites, in the structure's order.", "The formation energy is relative to hcp Sc (ferromagnetic in r²SCAN, unlike the real metal; the moments lower it by about 40 meV per atom), ferromagnetic fcc Ni and diamond Si.", "Our list of phases has no other structure of this formula, so none was compared."], "caution": "Some of these results are doubtful; see the notes after them.", "values": {"formation_energy_eV_per_atom": -0.676, "energy_above_hull_meV_per_atom": 12, "cohesive_energy_eV_per_atom": 5.23, "band_gap_eV": 0.0, "states_at_fermi_level_per_eV_per_atom": 0.37, "unenhanced_sommerfeld_coefficient_mJ_per_K2_per_mol_of_atoms": 0.88, "density_g_per_cm3": 4.86, "volume_Å3_per_atom": 14.03, "magnetic_order": "ferromagnetic", "kind_of_order_is_decided_in_this_method": false, "net_moment_μB_per_formula_unit": 0.35, "dimensions_of_bonding": 3, "is_polar": false, "nearest_neighbours_Å": {"Ni–Si": 2.22, "Sc–Si": 2.86}, "neighbours": {"Sc": "8 Si (4 at 2.86 and 4 at 3.02 Å) and 8 Ni (4 at 2.92 and 4 at 3.03 Å)", "Ni1": "4 Si at 2.31 Å, 4 Ni at 2.67 Å and 4 Sc at 3.03 Å [distorted cuboctahedron]", "Ni2": "5 Si (4 at 2.22 and 1 at 2.23 Å) and 4 Sc at 2.92 Å", "Si1": "5 Ni (1 at 2.23 and 4 at 2.31 Å) and 4 Sc at 2.86 Å", "Si2": "2 Ni at 2.22 Å, 5 Si (1 at 2.36 and 4 at 2.67 Å) and 2 Sc at 3.02 Å"}, "shortest_distances_of_other_pairs_Å": {"Sc–Sc": 3.77}, "lowest_mixture_of_other_formulas": [{"formula": "Sc2Ni3Si5", "space_group": "Ibam", "share_of_atoms": 0.556, "formation_energy_eV_per_atom": -0.729, "structure_is_by_analogy": true}, {"formula": "ScNi2Si2", "space_group": "I4/mmm", "share_of_atoms": 0.278, "formation_energy_eV_per_atom": -0.806, "structure_is_from": "the Materials Project"}, {"formula": "NiSi2", "space_group": "Fm-3m", "share_of_atoms": 0.167, "formation_energy_eV_per_atom": -0.351, "structure_is_from": "the Materials Project"}], "energy_above_that_mixture_meV_per_atom": 12}, "structure": {"cell": {"a": 3.774, "c": 23.645}, "sites": [["Sc", "4e", 0, 0, 0.1499], ["Ni", "4d", 0, 0.5, 0.25], ["Ni", "4e", 0, 0, 0.4005], ["Si", "4e", 0, 0, 0.3061], ["Si", "8g", 0, 0.5, 0.05]], "relaxed_in": "r²SCAN", "before_relaxation": {"source": "a calculated one from the Materials Project", "space_group": "I4/mmm", "cell": {"a": 3.79, "c": 23.8}, "sites": [["Sc", "4e", 0, 0, 0.1496], ["Ni", "4d", 0, 0.5, 0.25], ["Ni", "4e", 0, 0, 0.4002], ["Si", "4e", 0, 0, 0.3061], ["Si", "8g", 0, 0.5, 0.0497]]}}, "notes_on_the_results": {"notes": ["Another state ties with parallel spins, which are shown by convention.", "The relaxed crystal is itself among the listed phases, one from the Materials Project, and the Materials Project or the COD lists a sample in its space group.", "The magnetic order is undecided, since the lowest states are too close to rank with confidence. DFT often gives a metal weak moments that the real one lacks, so this one's may not be real."]}, "run_times": {"relaxation_and_ground_state": ["r²SCAN single point, 5 runs (12 atoms): from 11 s (49 k-points, spin-polarised) to 1.8 min (392 k-points, spin-polarised, light settings) on 4 vCPUs (AMD EPYC), summing to 4.4 min.", "r²SCAN single point, 11 runs (spin-polarised): from 13 s (24 atoms, 128 k-points, light settings) to 92 s (48 atoms, 64 k-points, light settings) on 16 vCPUs, summing to 6.9 min.", "r²SCAN relaxation (12 atoms, 256 k-points, spin-polarised, 5 steps): 41 s on 16 vCPUs (AMD EPYC).", "r²SCAN single point with band energies (12 atoms, 784 k-points, bands at 119 k-points, spin-polarised): 26 s on 16 vCPUs (AMD EPYC).", "Together these used 2.4 vCPU-hours."]}}